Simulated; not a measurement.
{"formula": "ZnHfF6", "space_group": "Fm-3m", "property": "Seebeck coefficient against doping and temperature", "of": {"carriers": "holes"}, "method": {"name": "Boltzmann equation at a constant relaxation time, on HSE06's bands with spin–orbit coupling, as our own script fitted them to its levels and r²SCAN's", "program": "The DFT code and BoltzTraP2 26.3.1", "known_error": "In our only tests with gaps over 1 eV in r²SCAN, on three oxides and TiCoSb, whose gaps reach 2.2 eV, it fell short of all 14 measured coefficients, typically by a third."}, "notes": ["BoltzTraP2 interpolated the bands from 95 k-points that symmetry leaves distinct, and misses further points near the edges by about 2 meV.", "Each mass is that of one parabolic band with as many holes and the same conductivity or Seebeck coefficient.", "While one sign of carrier conducts, the coefficient depends on how the relaxation time changes with energy, and not on its length. The second set of values has scattering in proportion to the density of states, which in doped crystals missed measurements by more, nearly always falling short, and sometimes had the wrong sign.", "Doping only moves the Fermi level in the static crystal's bands, which is crude at 10²¹ per cm³. Phonon drag and polarons are left out, and whether the crystal can be so doped or so heated isn't calculated.", "The remaining notes are on the crystal's structure and ground state.", "The gap of a halide in r²SCAN is typically 25 to 35% too narrow, by our tests."], "caution": "Some of these results are doubtful; see the notes after them.", "values": {"net_doping_per_cm3": [1e+18, 1e+19, 1e+20, 1e+21], "seebeck_coefficient_microvolt_per_K": {"300 K": [716, 518, 326, 152], "600 K": [802, 603, 406, 211], "900 K": [838, 639, 441, 244]}, "seebeck_coefficient_with_scattering_by_density_of_states_microvolt_per_K": {"300 K": [604, 408, 223, 110], "600 K": [747, 549, 354, 180], "900 K": [811, 613, 416, 227]}, "conductivity_over_relaxation_time_1e18_per_ohm_m_s": {"300 K": [0.02, 0.2, 2.0, 19], "600 K": [0.018, 0.18, 1.8, 18], "900 K": [0.017, 0.17, 1.7, 17]}, "fermi_level_below_the_valence_band_top_eV": {"300 K": [-0.14, -0.08, -0.02, 0.06], "600 K": [-0.35, -0.23, -0.11, 0.03], "900 K": [-0.57, -0.39, -0.21, -0.02]}, "conductivity_mass_in_electron_masses": {"300 K": [1.4, 1.4, 1.4, 1.5], "600 K": [1.5, 1.5, 1.5, 1.6], "900 K": [1.7, 1.7, 1.7, 1.7]}, "seebeck_mass_in_electron_masses": {"300 K": [5.6, 5.6, 5.8, 6.2], "600 K": [5.4, 5.4, 5.4, 5.3], "900 K": [4.8, 4.8, 4.8, 4.6]}, "highest_power_factor_over_relaxation_time_1e10_W_per_m_K2_s": {"300 K": 45, "600 K": 80, "900 K": 99}, "doping_at_that_power_factor_per_cm3": {"300 K": 1e+21, "600 K": 1e+21, "900 K": 1e+21}, "seebeck_coefficient_at_that_power_factor_microvolt_per_K": {"300 K": 152, "600 K": 211, "900 K": 244}, "gap_of_these_bands_eV": 8.57}, "structure": {"cell": {"a": 8.029}, "sites": [["Zn", "4a", 0, 0, 0], ["Hf", "4b", 0.5, 0.5, 0.5], ["F", "24e", 0.251, 0, 0]], "relaxed_in": "r²SCAN", "starting_structure": "a calculated one from the Open Quantum Materials Database"}, "ground_state": {"method": "r²SCAN", "program": "dft", "energy_above_hull_meV_per_atom": 14, "magnetic_order": "none"}, "notes_on_the_results": {"notes": ["The bands are r²SCAN's, corrected by a fit to HSE06's own levels at 72 k-points. Near the edges the fit misses a point that is left out of it by about 11 meV, on average.", "The bands have a gap of 8.57 eV, against a gap of 6.83 eV in r²SCAN with spin–orbit coupling.", "Within 0.3 eV of their top, the valence bands have maxima at L (4 valleys) and at L (4 valleys, 0.13 eV lower). Valleys with a barrier of under 15 meV between them count as one.", "The highest power factor is sought among the dopings of 10¹⁷ to 10²¹ per cm³ that give the coefficient the carriers' own sign, and leave the Fermi level within 0.5 eV of the gap. At 300, 600 and 900 K it is still rising at one of those limits."]}, "run_times": {"this_property": ["r²SCAN+SOC single point with band energies, 4 runs (8 atoms, 4×4×4 k-mesh): from 5 s (bands at 7 k-points) to 14 s (bands at 20 k-points) on 4 vCPUs (AMD EPYC), summing to 35 s.", "r²SCAN+SOC single point with band energies (8 atoms, 4×4×4 k-mesh, bands at 110 k-points): 16 s on 16 vCPUs (AMD EPYC).", "Gaussian-process model of a hybrid's correction to the bands, 4 runs: 1 to 2 s each on 4 vCPUs (Intel Xeon), summing to 6 s.", "HSE06+SOC single point with band energies, 3 runs (8 atoms, 3×3×3 k-mesh, light settings): from 28 s (bands at 20 k-points) to 55 s (bands at 28 k-points) on 16 vCPUs (AMD EPYC), summing to 2.0 min.", "BoltzTraP2, band interpolation and Boltzmann transport (8 atoms, 12 bands, 95 irreducible k-points): 6 s on 4 vCPUs (AMD EPYC).", "BoltzTraP2, band interpolation and search for valleys (8 atoms, 12 bands, 95 irreducible k-points): 2 s on 4 vCPUs (Intel Xeon).", "Together these used 40 vCPU-minutes."]}}